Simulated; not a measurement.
{"formula": "Cs2Sc2TiSe6", "space_group": "C2/m", "property": "spin–orbit splittings at the band edges", "method": {"name": "r²SCAN with spin–orbit coupling", "program": "dft", "known_error": "In our tests on 11 semiconductors with no atom heavier than tellurium, r²SCAN's split-off energies were typically 5% under the measured ones (in Carrier and Wei, arXiv:cond-mat/0403409), while its gaps are usually too narrow, and its spin splittings have had only one test against measurement (Sakano et al., arXiv:1205.3005)."}, "notes": ["The bands, and so the gap, were made self-consistent with spin–orbit coupling, with no atom moved.", "The crystal has an inversion, which with time reversal keeps every level twofold, so no band's spins are split.", "Coordinates of k are in the reciprocal axes of the conventional cell."], "caution": "Some of these results are doubtful; see the notes after them.", "values": {"r²SCAN_gap_without_the_coupling_eV": 0.87, "r²SCAN_gap_with_the_coupling_eV": 0.73, "valence_top_at": "Γ", "conduction_bottom_at": "zone-boundary point k = (0, 1, 0)", "valence_spin_splitting_meV": 0, "valence_spin_splitting_coefficient_α_eV_Å": 0, "conduction_spin_splitting_meV": 0, "conduction_spin_splitting_coefficient_α_eV_Å": 0}, "structure": {"cell": {"a": 6.664, "b": 11.524, "c": 8.741, "beta": 105.43}, "sites": [["Cs", "4g", 0, 0.1691, 0], ["Sc", "4h", 0, 0.3324, 0.5], ["Ti", "2c", 0, 0, 0.5], ["Se", "4i", 0.2613, 0, 0.3255], ["Se", "8j", 0.2228, 0.1585, 0.676]], "relaxed_in": "r²SCAN+rVV10", "starting_structure": "a calculated one from the Alexandria database"}, "ground_state": {"method": "r²SCAN+rVV10", "program": "dft", "energy_above_hull_meV_per_atom": 24, "magnetic_order": "none"}, "notes_on_the_results": {"notes": ["Without the coupling, the valence edge at Γ has three levels within 684 meV. With it, the second pair of levels there lies 230 meV lower than the first, and the third 889 meV lower. The closest fit to one threefold level has a split-off energy of 427 meV. That doesn't count as a value, since levels so far apart may be unrelated, and fit by chance.", "Without the coupling, the conduction edge isn't a threefold level that lies clear of the other bands, so it gets no split-off energy.", "The remaining notes are on the crystal's structure and ground state.", "At its size, the gap in r²SCAN+rVV10 is typically 20 to 40% too narrow, by our tests, and can be under half the real one."]}, "run_times": {"this_property": ["r²SCAN single point, 2 runs (11 atoms): 12 s (30 k-points) and 33 s (135 k-points) on 4 vCPUs (Intel Xeon).", "r²SCAN single point with band energies (11 atoms, 81 k-points, bands at 136 k-points): 16 s on 16 vCPUs (Intel Xeon).", "r²SCAN single point with band energies (11 atoms, 81 k-points, bands at 10 k-points): 26 s on 4 vCPUs (Intel Xeon).", "r²SCAN+SOC single point with band energies (11 atoms, 45 k-points, with a search for the band edges over many further k-points): 32 s on 16 vCPUs (AMD EPYC).", "Together these used 18 vCPU-minutes."]}}